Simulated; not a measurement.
{"formula": "Sr2Ir(OH)8", "space_group": "P2_1/c", "property": "electric field gradients and quadrupole couplings", "method": {"name": "r²SCAN", "program": "dft", "known_error": "These runs use the DFT code's usual PAW data, as the ground state did."}, "notes": ["The gradients are for atoms at rest. Vzz is the tensor's principal value of largest size. A coupling is the size of eQVzz/h, for the isotope's tabulated quadrupole moment Q (Stone, IAEA, INDC(NDS)-0833, 2021). A site's number counts its element's sites in the structure's order.", "Spin–orbit coupling is left out, which can move the gradients at and beside Ir. In our tests it moved some heavy elements' by next to nothing, and Bi's in Bi₂Se₃ by over half.", "The gradients are those of the magnetic state, whose order, uneven filling of the orbitals or slight distortion can give a site a gradient or an asymmetry that the structure's symmetry forbids. Where it makes a site's atoms differ, the largest is given. An NQR line leaves out the hyperfine field of that order, which would split it.", "Our tests had no ²H. Where water or a CH₃, NH₃ or NH₄ group turns, a measured coupling is an average, and can be far smaller.", "The gradient at Ir depends on how its open d shell is filled, which spin–orbit coupling, left out here, can change. In our tests on four salts of Fe with nearly degenerate d orbitals, the splittings were mostly 1.6 to 3 times too large.", "The remaining notes are on the crystal's structure and ground state.", "The magnetic orders were compared without spin–orbit coupling, which is strong on Ir, and can change which is lowest.", "r²SCAN can choose the wrong magnetic order, or give one to a crystal that really has none."], "caution": "Some of these results are doubtful; see the notes after them.", "structure": {"cell": {"a": 5.966, "b": 11.012, "c": 5.955, "beta": 112.73}, "sites": [["Sr", "4e", 0.2768, 0.1263, 0.6065], ["Ir", "2a", 0, 0, 0], ["O", "4e", 0.0224, 0.1695, 0.8758], ["O", "4e", 0.1144, 0.5629, 0.2495], ["O", "4e", 0.3485, 0.0272, 0.2324], ["O", "4e", 0.4388, 0.7299, 0.4715], ["H", "4e", 0.1393, 0.695, 0.734], ["H", "4e", 0.2395, 0.6259, 0.3346], ["H", "4e", 0.3611, 0.7406, 0.0761], ["H", "4e", 0.411, 0.0912, 0.1607]], "relaxed_in": "r²SCAN", "starting_structure": "a measured one from the Crystallography Open Database"}, "values": {"sites": {"Sr": {"Vzz_1e21_V_per_m2": -5.61, "asymmetry": 0.52, "isotope": "87Sr", "quadrupole_coupling_size_MHz": 41.4, "highest_NQR_line_MHz": 6.75}, "Ir": {"Vzz_1e21_V_per_m2": -34.2, "asymmetry": 0.76, "Vzz_axis": "at 89° to its shortest bond (to O)", "isotope": "191Ir", "quadrupole_coupling_size_MHz": 674, "highest_NQR_line_MHz": 368}, "O1": {"Vzz_1e21_V_per_m2": -10.7, "asymmetry": 0.9, "isotope": "17O", "quadrupole_coupling_size_MHz": 6.6, "highest_NQR_line_MHz": 1.78}, "O2": {"Vzz_1e21_V_per_m2": 7.9, "asymmetry": 0.93, "isotope": "17O", "quadrupole_coupling_size_MHz": 4.89, "highest_NQR_line_MHz": 1.31}, "O3": {"Vzz_1e21_V_per_m2": 11.1, "asymmetry": 0.98, "isotope": "17O", "quadrupole_coupling_size_MHz": 6.86, "highest_NQR_line_MHz": 1.82}, "O4": {"Vzz_1e21_V_per_m2": 12.7, "asymmetry": 0.09, "isotope": "17O", "quadrupole_coupling_size_MHz": 7.85, "highest_NQR_line_MHz": 2.35}, "H1": {"Vzz_1e21_V_per_m2": 3.64, "asymmetry": 0.06, "isotope": "2H", "quadrupole_coupling_size_MHz": 0.251, "highest_NQR_line_MHz": 0.192}, "H2": {"Vzz_1e21_V_per_m2": 2.46, "asymmetry": 0.09, "isotope": "2H", "quadrupole_coupling_size_MHz": 0.17, "highest_NQR_line_MHz": 0.132}, "H3": {"Vzz_1e21_V_per_m2": 4.28, "asymmetry": 0.01, "isotope": "2H", "quadrupole_coupling_size_MHz": 0.296, "highest_NQR_line_MHz": 0.223}, "H4": {"Vzz_1e21_V_per_m2": 3.89, "asymmetry": 0.08, "isotope": "2H", "quadrupole_coupling_size_MHz": 0.269, "highest_NQR_line_MHz": 0.206}}}, "ground_state": {"method": "r²SCAN", "program": "dft", "energy_above_hull_meV_per_atom": 0, "magnetic_order": "ferromagnetic", "kind_of_order_is_decided_in_this_method": false}, "notes_on_the_results": {"notes": ["By Löwdin's projections in the DFT code, Ir's d orbitals hold 7.00 electrons, and dxy + dx²−y² − (dxz + dyz)/2 − dz² is −0.61, with z along the axis of Vzz. These counts move charge from anions to cations, so they compare only between sites with like neighbours, and to about 0.03 electron. A positive imbalance makes Vzz more positive, but uneven p orbitals, which aren't counted, often outweigh it.", "The gradient at Ir is less sure than the known error says.", "Where the asymmetry is near 1, Vzz's sign and axis say little.", "The remaining notes are on the crystal's structure and ground state.", "The magnetic order is undecided, since the lowest states are too close to rank with confidence.", "The gap depends on the order: in r²SCAN and on the same k-points, another state, with opposed spins and no net moment, has a gap that is 0.06 eV wider.", "Without a U, the gap in r²SCAN of a compound with moments on an open d shell can be several times too narrow.", "We don't give the band gap with spin–orbit coupling, which is in doubt."]}, "run_times": {"this_property": ["r²SCAN single point with electric field gradients (38 atoms, 120 k-points, spin-polarised): 3.3 min on 4 vCPUs (Intel Xeon).", "r²SCAN single point (38 atoms, 120 k-points, spin-polarised): 48 s on 16 vCPUs (AMD EPYC).", "Together these used 26 vCPU-minutes."]}}